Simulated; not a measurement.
{"formula": "Hf7Co2Sn2", "space_group": "Imm2", "property": "relaxed structure and formation energy", "method": {"name": "r²SCAN", "program": "dft", "known_error": "On alloys and other crystals with few anions or none in our tests, it missed measured formation enthalpies by 0.05 eV per atom and volumes by 1.5% on average. Its competing phases and elements may have used any of our builds. Put on one zero, their energies agreed within 0.13 meV per atom in nine of ten, but about one magnetic run in fifty ended in another state."}, "notes": ["A learned potential took the relaxation's first steps, and DFT finished it. No distortion of lower symmetry was looked for, except any that an order of spins or orbitals brings, so the crystal may be unstable against one.", "The values with spin–orbit coupling rest on a further run, with no atom moved. All the others leave it out.", "The hull is built from a list of measured and predicted phases of these elements, in the same method. Most of those were relaxed by a learned potential and then loosely by DFT, which in a few left the potential's cell as it was.", "In our tests the cohesive energies of 22 transition metals missed by 0.4 eV per atom on average, and a compound carries its elements' errors in proportion.", "The states at the Fermi level are averaged over about 0.1 eV.", "A label such as Hf1 counts that element's sites, in the structure's order.", "The formation energy is relative to hcp Hf, ferromagnetic fcc Co (lower in r²SCAN than its usual form) and grey Sn.", "Our list of phases has no other structure of this formula, so none was compared.", "r²SCAN puts the magnetic metals Cr, Fe and Co too low in energy beside many of their compounds, so one that has been made can seem unstable, most of all where that element is among its competing phases. In our tests, the formation energies of CoSb, Co₂P, Zr₂Co, HfCo₂, FeGe, FeSi and Cr₃Si lay about 0.1 to 0.2 eV per atom above measured ones, but those of Pt's alloys with Cr or Fe (CrPt₃, FePt, FePt₃ and Fe₃Pt) lay about as far below. r²SCAN puts grey tin, the reference for Sn, about 0.1 eV per atom too far below white tin, the metal (against the real difference in Mehl et al., arXiv:2010.07168). So a metal's formation energy can be about 0.1 eV too high for each Sn atom, as our fit to measured intermetallics also finds, with a wide scatter. That changes its energy above the hull only where elemental Sn is a competing phase."], "structure": {"cell": {"a": 3.336, "b": 14.833, "c": 9.05}, "sites": [["Hf", "2a", 0, 0, 0], ["Hf", "4d", 0, 0.1428, 0.4399], ["Hf", "4d", 0, 0.3218, 0.6438], ["Hf", "4d", 0, 0.343, 0.2783], ["Co", "4d", 0, 0.2312, 0.9541], ["Sn", "2a", 0, 0, 0.6705], ["Sn", "2b", 0, 0.5, 0.7857]], "relaxed_in": "r²SCAN", "before_relaxation": {"source": "a calculated one from the Alexandria database", "space_group": "Imm2", "cell": {"a": 3.335, "b": 14.985, "c": 9.058}, "sites": [["Hf", "2a", 0, 0, 0], ["Hf", "4d", 0, 0.145, 0.4428], ["Hf", "4d", 0, 0.323, 0.6459], ["Hf", "4d", 0, 0.342, 0.2763], ["Co", "4d", 0, 0.2297, 0.9547], ["Sn", "2a", 0, 0, 0.6694], ["Sn", "2b", 0, 0.5, 0.791]]}}, "values": {"formation_energy_eV_per_atom": -0.277, "energy_above_hull_meV_per_atom": 111, "cohesive_energy_eV_per_atom": 5.78, "band_gap_eV": 0.0, "states_at_fermi_level_per_eV_per_atom": 0.8, "unenhanced_sommerfeld_coefficient_mJ_per_K2_per_mol_of_atoms": 1.88, "density_g_per_cm3": 11.9, "volume_Å3_per_atom": 20.35, "magnetic_order": "none", "formation_energy_with_spin_orbit_eV_per_atom": -0.283, "band_gap_with_spin_orbit_eV": 0.0, "states_at_fermi_level_with_spin_orbit_per_eV_per_atom": 0.8, "dimensions_of_bonding": 3, "is_polar": true, "nearest_neighbours_Å": {"Hf–Co": 2.51, "Hf–Sn": 2.94}, "neighbours": {"Hf1": "3 Sn (1 at 2.98 and 2 at 3.08 Å), 10 Hf (2 at 3.34, 4 at 3.39 and 4 at 3.50 Å) and 2 Co at 3.45 Å", "Hf2": "2 Co at 2.51 Å (83° apart), 3 Sn (1 at 2.97 and 2 at 3.04 Å) and 8 Hf at 3.20 to 3.49 Å", "Hf3": "3 Co (2 at 2.52 and 1 at 3.11 Å, the nearest two 83° apart), 1 Sn at 2.94 Å and 10 Hf at 3.20 to 3.39 Å", "Hf4": "2 Co at 2.55 Å (82° apart), 2 Sn at 3.03 Å and 10 Hf at 3.20 to 3.50 Å [1 more Co at 3.37 Å]", "Co": "9 Hf (6 at 2.51 to 2.55 and 3 at 3.11 to 3.45 Å) and 2 Co at 3.34 Å", "Sn1": "7 Hf (2 at 2.97, 1 at 2.98 and 4 at 3.03 Å) and 2 Sn at 3.34 Å", "Sn2": "8 Hf (2 at 2.94, 4 at 3.04 and 2 at 3.08 Å) and 2 Sn at 3.34 Å"}, "lowest_mixture_of_other_formulas": [{"formula": "Hf6CoSn2", "space_group": "P-62m", "share_of_atoms": 0.818, "formation_energy_eV_per_atom": -0.382, "structure_is_by_analogy": true}, {"formula": "HfCo", "space_group": "Pm-3m", "share_of_atoms": 0.182, "formation_energy_eV_per_atom": -0.412, "structure_is_from": "the Materials Project"}], "energy_above_that_mixture_meV_per_atom": 111}, "notes_on_the_results": {"notes": ["No lower state came from starting with parallel or opposed spins."]}, "run_times": {"relaxation_and_ground_state": ["The learned potential PET-OMat, first guess at the structure, which DFT may not use (11 atoms): 6 s on 4 vCPUs (AMD EPYC).", "r²SCAN single point, 4 runs (11 atoms): from 54 s (216 k-points, light settings) to 2.1 min (432 k-points) on 4 vCPUs (Intel Xeon), summing to 5.2 min.", "r²SCAN single point, 8 runs (spin-polarised, light settings): from 30 s (11 atoms, 216 k-points) to 3.9 min (22 atoms, 144 k-points) on 16 vCPUs (Intel Xeon), summing to 10 min.", "r²SCAN relaxation (11 atoms, 192 k-points, 6 steps): 38 s on 16 vCPUs (Intel Xeon).", "r²SCAN single point with band energies (11 atoms, 216 k-points, bands at 205 k-points): 28 s on 16 vCPUs (AMD EPYC).", "r²SCAN single point with density of states (11 atoms, 108 k-points, 864-point k-mesh for the density of states): 27 s on 16 vCPUs (Intel Xeon).", "r²SCAN+SOC single point with density of states (11 atoms, 108 k-points, 864-point k-mesh for the density of states): 2.2 min on 16 vCPUs (Intel Xeon).", "Together these used 4.1 vCPU-hours."]}}